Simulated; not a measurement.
{"formula": "Ca6IrAg5", "space_group": "Cmmm", "property": "plasma frequency and Fermi velocity", "method": {"name": "r²SCAN", "program": "The DFT code and BoltzTraP2 26.3.1", "known_error": "In our tests on 28 metals, its plasma frequencies missed the measured ones by 13% in the median and were mostly too high, most of all in the magnets Fe and FeSn, at 1.7 and 2.6 times the measured."}, "notes": ["BoltzTraP2 interpolated the bands from 335 irreducible k-points. The sums over the Fermi surface are at 300 K, without spin–orbit coupling. The plasma frequency is Drude's, unscreened. All electrons are taken to have one mean free path λ, which isn't calculated. Correlations that make electrons heavier are left out."], "values": {"plasma_frequency_eV": 4.51, "rms_fermi_velocity_1e5_m_per_s": 5.29, "resistivity_times_mean_free_path_1e-16_ohm_m2": 14.6, "lowest_plasma_frequency_eV": 4.45, "highest_plasma_frequency_eV": 4.56, "resistivity_times_mean_free_path_along_best_axis_1e-16_ohm_m2": 13.7, "resistivity_times_mean_free_path_along_worst_axis_1e-16_ohm_m2": 15.3}, "structure": {"cell": {"a": 5.11, "b": 15.352, "c": 7.315}, "sites": [["Ca", "4k", 0, 0, 0.2314], ["Ca", "8n", 0, 0.3426, 0.2407], ["Ir", "2b", 0.5, 0, 0], ["Ag", "2c", 0.5, 0, 0.5], ["Ag", "4i", 0, 0.1742, 0], ["Ag", "4j", 0, 0.1704, 0.5]], "relaxed_in": "r²SCAN", "starting_structure": "a calculated one from the Alexandria database"}, "ground_state": {"method": "r²SCAN", "program": "dft", "energy_above_hull_meV_per_atom": 47, "magnetic_order": "none"}, "notes_on_the_results": {"notes": ["The plasma frequency is 4.56 eV along a, 4.52 along c and 4.45 along b, with a root mean square of 4.51. On their own k-mesh, these sums have 0.67 states per eV and atom at the Fermi level.", "The resistivity times λ is 13.7 × 10⁻¹⁶ Ω m² along c, 14.9 along a and 15.3 along b, with a harmonic mean of 14.6."]}, "run_times": {"this_property": ["r²SCAN single point with band energies, 5 runs (12 atoms, 160 k-points): from 12 s (bands at 60 k-points) to 29 s (bands at 320 k-points) on 16 vCPUs (AMD EPYC), summing to 1.7 min.", "BoltzTraP2, band interpolation and Boltzmann transport, 3 runs (12 atoms, 7 bands): from 6 s (60 irreducible k-points) to 9 s (335 irreducible k-points) on 4 vCPUs, summing to 22 s.", "Together these used 29 vCPU-minutes."]}}